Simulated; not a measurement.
{"formula": "NdGaO3", "space_group": "Pnma", "property": "relaxed structure and ground state", "method": {"name": "r²SCAN+rVV10", "program": "our DFT code", "in_general": "The crystal is relaxed with density functional theory in our DFT code, a plane-wave PAW code, using r²SCAN+rVV10, with spin. That is r²SCAN, a meta-GGA functional, with the nonlocal rVV10 term for dispersion forces. DFT starts from a learned potential's guess (PET-MAD or PET-OMat) where that lies near the starting structure, and from the starting structure too where the guess goes far. A few collinear magnetic orders are tried wherever a moment survives, and the relaxation keeps the starting symmetry unless such an order lowers it. All this is at 0 K, for perfectly ordered crystals, without zero-point energy, spin–orbit coupling or a Hubbard U.", "caveats": ["Holding 4f in the core leaves false steps in formation energy. Beyond La's own error against measurement, our sesquioxides in plain r²SCAN are bound too weakly by 0.4 eV for each Pr, 0.25 for Nd and 0.1 for Sm, and too strongly by up to 0.1 for Tb to Er and 0.2 for Tm.", "The steps are smaller in alloys. The energy above competing phases mostly cancels these steps. A frozen 4f shell overstates the lanthanides' contraction. In our r²SCAN tests against measured cells, insulators' volumes were typically 2% too large with Pr or Nd and 1 to 2% too small with Dy to Tm, against 0.5% too large with Y, La or Lu.", "Our PAW files hold the 4f electrons of Nd in the core, as those of a trivalent ion, so its 4f moments and levels are left out unless a method treats that shell by name."]}, "notes": ["Nd is calculated as trivalent, with its 4f electrons held in the core, so their moment and levels are left out. Its PAW file is pslibrary's, regenerated by Quantum ESPRESSO 7.5's atomic code with an added f projector that was set by agreement with VASP.", "Holding 4f in the core leaves false steps in formation energy. Beyond La's own error against measurement, our sesquioxides in plain r²SCAN are bound too weakly by 0.4 eV for each Pr, 0.25 for Nd and 0.1 for Sm, and too strongly by up to 0.1 for Tb to Er and 0.2 for Tm. Gd's and Lu's, with 4f in the valence, are 0.15 and 0.2 too weak on that scale. The steps are smaller in alloys. The energy above competing phases mostly cancels these steps. A frozen 4f shell overstates the lanthanides' contraction. In our r²SCAN tests against measured cells, insulators' volumes were typically 2% too large with Pr or Nd and 1 to 2% too small with Dy to Tm, against 0.5% too large with Y, La or Lu."], "values": {"volume_Å3_per_atom": 11.46, "density_g_per_cm3": 7.59, "formation_energy_eV_per_atom": -3.006, "band_gap_eV": 4.67, "least_direct_gap_eV": 4.76, "magnetic_order_without_4f_moments": "none"}, "structure": {"cell": {"a": 5.491, "b": 7.699, "c": 5.423}, "sites": [["Nd", "4c", 0.0428, 0.25, 0.4898], ["Ga", "4a", 0, 0, 0], ["O", "4c", 0.4835, 0.25, 0.5793], ["O", "8d", 0.2126, 0.5425, 0.7133]], "relaxed_in": "r²SCAN+rVV10", "starting_structure": "a measured one from the Crystallography Open Database", "before_relaxation": {"space_group": "Pnma", "cell": {"a": 5.495, "b": 7.687, "c": 5.418}, "sites": [["Nd", "4c", 0.0427, 0.25, 0.4909], ["Ga", "4a", 0, 0, 0], ["O", "4c", 0.4819, 0.25, 0.5803], ["O", "8d", 0.2092, 0.5426, 0.7098]]}}, "measured": ["Measured at an unlisted temperature: a = 5.495 Å, b = 7.687 Å and c = 5.418 Å (Vasylechko et al., Journal of Alloys and Compounds 297, 46, 2000; COD 1522094). The relaxed volume is 0.2% larger. In the measured cell, the relaxed fractional coordinates put every atom within 0.03 Å of its measured place."], "notes_on_the_results": {"notes": ["Relaxed NdGaO₃: space group Pnma, 20 atoms in the primitive cell, 11.46 Å³ per atom, 7.59 g/cm³", "Neighbours: Nd has 8 O at 2.36 to 2.72 Å [2 more O at 3.10 to 3.11 Å]. Ga has 6 O (4 at 1.97 and 2 at 1.98 Å) [GaO₆ octahedron]. O1 has 2 Ga at 1.97 Å (154° apart) and 2 Nd at 2.36 and 2.47 Å. O2 has 2 Ga at 1.97 and 1.98 Å (155° apart) and 3 Nd (1 at 2.39, 1 at 2.57 and 1 at 2.72 Å). The shortest Nd–Ga distance is 3.16 Å, Nd–Nd 3.78 Å and Ga–Ga 3.85 Å.", "Formation energy: −3.006 eV per atom, from double hcp Nd (space group P6_3/mmc), α-Ga (space group Cmce) and O₂ molecules.", "Magnetism: no moments survive from a start with parallel spins. Nd's 4f moment is left out, since its 4f electrons are held in the core.", "Band gap (r²SCAN+rVV10): 4.67 eV, indirect, from the zone-boundary point k = (0.5, 0, 0.5) to Γ. The least direct gap is 4.76 eV, at Γ. Here k is in the reciprocal axes of the conventional cell."]}, "run_times": {"this_calculation": ["The learned potential PET-OMat, first guess at the structure, which DFT may not use (20 atoms): 8 s on 4 vCPUs (AMD EPYC).", "Our DFT code, r²SCAN+rVV10 single point (20 atoms, 36 k-points, spin-polarised): 21 s on 4 vCPUs (Intel Xeon).", "Our DFT code, r²SCAN+rVV10 single point (20 atoms, 200 k-points): 12 s on 16 vCPUs (Intel Xeon).", "Our DFT code, r²SCAN+rVV10 relaxation (20 atoms, 36 k-points, 5 steps): 8 s on 16 vCPUs (Intel Xeon).", "Our DFT code, r²SCAN+rVV10 single point with band energies (20 atoms, 36 k-points, bands at 73 k-points): 20 s on 16 vCPUs (Intel Xeon).", "Our DFT code, r²SCAN+rVV10 single point with band energies (20 atoms, 36 k-points, bands at 15 k-points): 9 s on 4 vCPUs (AMD EPYC).", "Together these used 13 vCPU-minutes."]}}